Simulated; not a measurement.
{"formula": "Sc3AlO6", "space_group": "R-3", "property": "orbital make-up of the electronic states", "method": {"name": "r²SCAN, with Löwdin's projections of the states", "program": "our DFT code", "known_error": "In our tests on 61 crystals, our DFT code and VASP agreed within 0.05 eV on a centre and 1 point on a share nine times in ten, but another choice of orbitals often changes a share by 10 to 60% of itself, and typically moves a centre by 0.1 eV, or by 0.3 for an early metal's d and 0.7 for a metal's p."}, "notes": ["Our DFT code projects the states on free atoms' orbitals, made orthogonal by Löwdin's method, and our own script averages over energy, so counts and shares are approximate.", "A shell's centre is the mean energy of the middle 80% of its filled states, over all its element's atoms, and its marks are the means around their 10% and 90% points. Its count includes its share of the bonds, so a formally empty shell has one too.", "What a shell has below the lowest energy that is counted, as in the 2s bands of N, O and F, is left out, so its count can be short.", "Energies are from the valence-band top, and states are counted down to −12 eV. A shell may have gaps between its marks, so its centre is a mean and needn't be a level. Weight in a distant band can pull a mark far out, and the centre too.", "The shares of the highest filled and the lowest empty state are means over any states that are degenerate with them. Those within 0.3 eV can differ, since a flatter band nearby can outweigh that state.", "The rest of the states lies in shells that aren't named, such as most elements' outer s, or in no orbital, as between the atoms. Most metals' empty p shells aren't projected on, so their neighbours' counts and shares take in part of that weight.", "The d shell of Sc is wide enough to take in part of the neighbours' states, so its weight in the filled states can be too high.", "The remaining notes are on the crystal's structure and ground state.", "The gap in r²SCAN is typically 20 to 30% too narrow, by our tests."], "values": {"filled_shells": {"Sc 3d": {"electrons_per_atom": 1.2, "centre_eV": -2.25, "lower_mark_eV": -3.9, "upper_mark_eV": -0.8}, "Al 3p": {"electrons_per_atom": 0.6, "centre_eV": -3.37, "lower_mark_eV": -3.9, "upper_mark_eV": -2.0}, "O 2p": {"electrons_per_atom": 5.0, "centre_eV": -1.85, "lower_mark_eV": -3.8, "upper_mark_eV": -0.4}}, "shares_within_0.3_eV_of_the_valence_band_top_percent": {"O 2p": 95, "Sc 3d": 3, "the rest": 2}, "shares_within_0.3_eV_of_the_conduction_band_bottom_percent": {"Sc 3d": 89, "O 2p": 7, "the rest": 4}, "shares_of_the_highest_filled_state_percent": {"O 2p": 97, "Sc 3d": 1, "the rest": 2}, "shares_of_the_lowest_empty_state_percent": {"Sc 3d": 92, "O 2p": 5, "the rest": 3}}, "structure": {"cell": {"a": 8.681, "c": 10.099}, "sites": [["Sc", "18f", 0.0422, 0.268, 0.205], ["Al", "3a", 0, 0, 0], ["Al", "3b", 0, 0, 0.5], ["O", "18f", 0.0269, 0.1845, 0.8843], ["O", "18f", 0.0263, 0.202, 0.4011]], "relaxed_in": "r²SCAN", "starting_structure": "a calculated one from the Alexandria database"}, "ground_state": {"method": "r²SCAN", "program": "our DFT code", "energy_above_hull_meV_per_atom": 0, "magnetic_order": "none"}, "run_times": {"this_property": ["Our DFT code, r²SCAN single point with density of states (20 atoms, 4×4×4 k-mesh, 9×9×9 k-mesh for the density of states): 16 s on 16 vCPUs (AMD EPYC)."]}}